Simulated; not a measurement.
{"title": "ClF₃ breaking the last Si–O back bond of (*O)SiF₃, on amorphous SiO₂ with 4.1 F per nm² (after 1 HF), at site 2", "sort": "cleavage of the last back bond", "process": "chemical etching, by neutral molecules or atoms in a vacuum, with no ions, light or solvent", "equation": "(*O)SiF₃ + ClF₃(g) → *OClF₂ + SiF₄(g)", "notation": "A star marks an atom that is bound to the rest of the solid, a dot a dangling bond, and (g) one molecule or atom in the gas.", "surface": "amorphous SiO₂ with 4.1 F per nm². The surface had already been through (*O)₂SiF₂ + HF(g) → (*O)SiF₃ + *OH. Each earlier step gave the lowest such product that a search found, whatever its barrier. The values are those of this slab's site 2 alone, and a glass's other sites can differ widely, even with the same formula.", "molecules": ["ClF₃, chlorine trifluoride"], "series": [{"series": "A molecule breaks one of a surface atom's bonds (the proton's relay: none; the surface: amorphous SiO₂ with 4.1 F per nm²; the site: 2; the bond: to *O (a back bond); the atom's end groups: F₃; the atom's bonds to the solid: 1; the earlier steps: 1 × HF)", "what_changes": "the etchant", "here": "ClF₃"}, {"series": "A molecule breaks one of a surface atom's bonds (the etchant: ClF₃; the proton's relay: none; the atom's end groups: F₃; the atom's bonds to the solid: 1; the earlier steps: 1 × HF; the kind of bond: one to the solid)", "what_changes": "the surface and its site", "here": "amorphous SiO₂ with 4.1 F per nm²; site 2; (*O)SiF₃; bond to *O (a back bond)"}, {"series": "A molecule breaks one of a surface atom's bonds (the etchant: ClF₃; the proton's relay: none; the surface: amorphous SiO₂ with 4.1 F per nm²; the site: 2; the atom's end groups at first: F₂; the kind of bond: one to the solid; the earlier steps' gas: HF)", "what_changes": "the number of earlier steps on that atom", "here": "1, (*O)SiF₃, bond to *O (a back bond)"}], "method": {"slab": "The slab was cut from a glass that the learned potential PET-MAD-S 1.6 quenched from the melt, and that r²SCAN+rVV10 relaxed to zero stress. Its lower part is held, and the cut bonds there are capped with H or OH. That potential chose which silanols to condense, and annealed the top, and r²SCAN+rVV10 then chose among several forms. F took the place of every silanol's OH, and one Si bears two. For this record DFT relaxed all but the 34 held atoms of the slab's 97 (Si₂₉H₇O₅₄F₇), in a periodic cell of 12.05 by 12.04 Å at 91° (1.45 nm²) that is 27.5 Å high. The cell's sides and the held atoms' places were set beforehand, with our DFT code, another plane-wave PAW code.", "dft": "Plane-wave PAW DFT in VASP 6.6.1, with a cutoff of 500 eV, the Γ point alone, Gaussian smearing of 0.01 eV and a dipole correction. Each gas is one molecule in a box, at the same cutoff. The PAW datasets are VASP's Cl_h, F_GW_new, H_GW, O_GW_new and Si, whose projectors are applied in real space on slabs. Structures were converged on r²SCAN+rVV10's own forces, to 0.03 eV/Å unless a doubt says otherwise, by our optimiser, in which a learned potential only chooses the next point. Each energy is then a single point from a fresh start, with its total moment held at a whole number. Where a closed shell on a slab had orbitals that polarise easily, or a narrow gap, a start with opposed moments was tried too, and a triplet if that won, if the gap was narrow or, in r²SCAN+rVV10, if one atom had filled and empty levels close together. A molecule with a small gap was tried at other total moments. Other methods began from r²SCAN+rVV10's moments, and on a slab kept an open shell's total. The lowest state is given, and that search can miss a lower one. The values in HSE06-D3(BJ), rev-vdW-DF2 and RPBE are such single points on r²SCAN+rVV10's structures, and not those methods' own minima or saddles. RPBE has no dispersion term, so can put a state that dispersion binds, as it does a large adsorbed molecule, far too high. Short launches in RPBE start each run, seed its spins, and print the charges of r²SCAN+rVV10's orbitals, which they then hold still. Their energies and forces, of which VASP can warn, aren't used. HSE06's exact exchange is on VASP's coarser grid (PRECFOCK = Fast), which by an estimate puts about 1% of such cases off by 0.02 to 0.05 eV, or over 10% of a small value.", "search": "Paths were searched with the potential PET-MAD (PET-MAD-S 1.6, learned from r²SCAN without spin), with D3(BJ) added. From 2 choices of reacting atoms it relaxed 122 poses with the bonds half made, tried to climb from 15 of them to saddles, and drove the bonds from 10 other starts, and found 24 paths, repeats included. 6 of the lowest paths were then tried in DFT. The record gives one that runs downhill from the gas if there is one, and otherwise the lowest, preferring those without side reactions. Each saddle has a negative curvature in DFT, and was followed down on both sides. A lower path, or another reaction altogether, may exist. Any barrier between the gas and the path's start wasn't searched for in DFT. Beside those counts, a second search from 27 new starts, with another learned potential, offered DFT two further paths. Paths that begin after some other reaction were refused. The lowest product was also sought by a second search, from new starts.", "clusters": "A value “on a cluster” is the slab's in HSE06-D3(BJ), plus the named method's less HSE06-D3(BJ)'s on H3ClF6OSi2, which is cut from each structure around the reacting atoms, with H on its 3 cut bonds. A gas is its own cluster. Those runs are PySCF's, all-electron and scalar-relativistic (X2C), with density fitting and no counterpoise correction. The functionals are in x2c-TZVPPall with added diffuse functions, and the VV10 and rVV10 terms are evaluated on densities that were converged without them. CCSD(T) is on restricted Hartree–Fock orbitals in x2c-TZVPPall, with a frozen core, and without the empty natural orbitals that MP2 and HSE06 hardly fill. MP2 adds those orbitals and the step to x2c-QZVPPall with diffuse functions, without extrapolating. Whatever the cluster leaves out, such as most of a molecule's binding by dispersion, stays the hybrid's. As a test of the cut, the change from r²SCAN+rVV10 to HSE06-D3(BJ) in the barrier differs by 0.00 eV between cluster and slab, or 0% of that value. In six steps of deposition, ωB97M-V's values on a cluster lay a mean 0.07 eV (6%) from its values on the whole slab in our DFT code, mostly binding more, and 0.19 eV (25%) for one adsorption.", "zero_point_terms": "They are harmonic, from the vibrations of 10 atoms at and around the reacting bonds, with all the others held. DFT's are from central differences of 0.03 Å, which soften the turning of an X–H, so that a free H₂'s or HF's reads up to about 200i cm⁻¹. "}, "known_errors": ["Where 17 saddles from the same search were set against experiments, mostly for small molecules on silicon and metals, r²SCAN+rVV10's energy from the gas was off by 0.38 eV on average (70% of their mean size), and too low in 16. Against seven measured activation energies of eliminations from silanes, halodisilanes and germanes in the gas, r²SCAN+rVV10 with zero-point terms was off by 0.18 eV on average (8%), and missed our mark on the changes between like reactions (0.28 eV off, or about 100% of their mean size). On those molecules ωB97M-V (7%) and CCSD(T) (5%) met our marks. The highest step of one atom's removal didn't predict the measured activation energies of eight whole etches of Si and SiO₂, and missed our mark. Three of those, all by halogens or their atoms, had a stage for which no path to a stable product was found, and the other five were off by 0.8 eV on average (about 80%). These checks, and any counts of repeated searches, are from calculations in our DFT code, another code. The quickest 26 of 28 steps that were searched afresh in both codes had the same sort of outcome, though in one a search found only a part of the path. Their r²SCAN+rVV10 barriers and other energies differed by a mean 0.018 eV (under 2%), and by at most 0.05 eV but for two reaction energies (0.13 and 0.28 eV), whose searches probably found different products. The other 2 weren't compared.", "In a random 44 steps with a whole barrier, a harder search from another seed moved that by a mean 0.04 eV (3%), and lowered no highest saddle by over 0.05 eV, but in two it found only a barrier 0.3 or 0.5 eV (5 or 48%) higher. Of eight with a partial or stray path, it lowered one by 1.05 eV (75% of those barriers' mean). Of 11 with no barrier, it gave a saddle in one. ", "Energies are electronic ones, extrapolated to no smearing, with no zero-point, thermal or entropy terms and no spin–orbit coupling. They hold for this slab and coverage, and the slab's size wasn't varied for this case.", "A surface that earlier steps prepared may not be in its lowest form. "], "doubts": ["In this step both of the molecule's halves form new bonds. A step in which one atom is taken and the rest escapes as a radical wasn't searched, and may be easier."], "reacting_bonds": {"mechanism_searched": "The reacting Si atom gains F, and the O atom from which it parts gains ClF₂.", "site_and_mechanism": "directly", "bonds_to_form": ["Si72–F99", "O70–Cl98"], "bonds_to_break": ["F99–Cl98", "Si72–O70"]}, "outcome": "One saddle was found on the path.", "values": [{"quantity": "barrier", "definition": "The energy of the saddle less that of the path's start.", "eV": {"r²SCAN+rVV10": 0.43, "CCSD(T) on a cluster": 0.63, "HSE06-D3(BJ)": 0.61, "rev-vdW-DF2": 0.4, "RPBE": 0.73, "ωB97M-V on a cluster": 0.62}, "agreement": "The slab's 3 methods with dispersion span 0.21 eV, or 49% of r²SCAN+rVV10's value.", "zero_point_term_to_add_eV": {"r²SCAN+rVV10": 0.01}}, {"quantity": "saddle's energy from the gas", "definition": "The energy of the saddle less that of the reactants apart. It's negative where the saddle lies below the gas's level.", "eV": {"r²SCAN+rVV10": 0.13, "CCSD(T) on a cluster": 0.45, "HSE06-D3(BJ)": 0.45, "rev-vdW-DF2": 0.22, "RPBE": 0.99, "ωB97M-V on a cluster": 0.43}, "agreement": "The slab's 3 methods with dispersion agree on the sign, and span 0.32 eV, or 246% of r²SCAN+rVV10's value. RPBE, without dispersion, has the same sign as r²SCAN+rVV10.", "zero_point_term_to_add_eV": {"r²SCAN+rVV10": 0.03}}, {"quantity": "reverse barrier", "definition": "The energy of the saddle less that of the path's end.", "eV": {"r²SCAN+rVV10": 0.55, "CCSD(T) on a cluster": 0.8, "HSE06-D3(BJ)": 0.71, "rev-vdW-DF2": 0.56, "RPBE": 0.88, "ωB97M-V on a cluster": 0.69}, "agreement": "The slab's 3 methods with dispersion span 0.16 eV, or 29% of r²SCAN+rVV10's value.", "zero_point_term_to_add_eV": {"r²SCAN+rVV10": 0.01}}, {"quantity": "largest rise", "definition": "Each method's own largest rise from one state to a later one, between the reactants and the products, among the states that it calculated. In r²SCAN+rVV10 it's from the path's start to the saddle.", "eV": {"r²SCAN+rVV10": 0.43, "CCSD(T) on a cluster": 0.63, "HSE06-D3(BJ)": 0.61, "rev-vdW-DF2": 0.4, "RPBE": 0.99, "ωB97M-V on a cluster": 0.62}, "agreement": "The slab's 3 methods with dispersion span 0.21 eV, or 49% of r²SCAN+rVV10's value.", "zero_point_term_to_add_eV": {"r²SCAN+rVV10": 0.01}}, {"quantity": "adsorption energy", "definition": "The energy of the path's start less that of the reactants apart. It's negative where the gas binds, before it reacts. Only places near the reacting sites were searched.", "eV": {"r²SCAN+rVV10": -0.29, "CCSD(T) on a cluster": -0.18, "HSE06-D3(BJ)": -0.16, "rev-vdW-DF2": -0.18, "RPBE": 0.26, "ωB97M-V on a cluster": -0.19}, "agreement": "The slab's 3 methods with dispersion agree on the sign, and span 0.13 eV, or 45% of r²SCAN+rVV10's value. RPBE, without dispersion, has the opposite sign to r²SCAN+rVV10.", "zero_point_term_to_add_eV": {"r²SCAN+rVV10": 0.02}}, {"quantity": "reaction energy", "definition": "The energy of the products apart less that of the reactants apart. It's negative where the step releases energy. The surface after was relaxed from this path's end, and may not be in its lowest form.", "eV": {"r²SCAN+rVV10": -0.01, "CCSD(T) on a cluster": 0.01, "HSE06-D3(BJ)": 0.09, "rev-vdW-DF2": -0.03, "RPBE": -0.11, "ωB97M-V on a cluster": 0.11}, "agreement": "The slab's 3 methods with dispersion lie on both sides of zero, and span 0.12 eV.", "zero_point_term_to_add_eV": {"r²SCAN+rVV10": 0.0}}, {"quantity": "reaction energy to the lowest product found", "definition": "The same equation's energy, to the lowest product of a separate search over sites and conformers, which a learned potential proposed and DFT relaxed. No path to that product was calculated. This case's series take this value. Its route or site: directly. In it O70 is bonded to Cl98 and Si79; Cl98 is bonded to O70, F101 and F99.", "eV": {"r²SCAN+rVV10": -0.69, "HSE06-D3(BJ)": -0.55, "rev-vdW-DF2": -0.65, "RPBE": -0.56}, "agreement": "The slab's 3 methods with dispersion agree on the sign, and span 0.14 eV, or 20% of r²SCAN+rVV10's value. RPBE, without dispersion, has the same sign as r²SCAN+rVV10."}, {"quantity": "reaction energy before anything leaves", "definition": "The energy of the path's end less that of the reactants apart.", "eV": {"r²SCAN+rVV10": -0.42, "CCSD(T) on a cluster": -0.35, "HSE06-D3(BJ)": -0.26, "rev-vdW-DF2": -0.33, "RPBE": 0.11, "ωB97M-V on a cluster": -0.26}, "agreement": "The slab's 3 methods with dispersion agree on the sign, and span 0.16 eV, or 38% of r²SCAN+rVV10's value. RPBE, without dispersion, has the opposite sign to r²SCAN+rVV10.", "zero_point_term_to_add_eV": {"r²SCAN+rVV10": 0.02}}, {"quantity": "desorption energy of what leaves", "definition": "The energy of the products apart less that of the path's end. It includes the surface's relaxation afterwards, and no barrier to it was searched for. In r²SCAN+rVV10 its surface after the step lies 0.68 eV above the lowest product found, so a better way to the gas may need up to that much less.", "eV": {"r²SCAN+rVV10": 0.41, "CCSD(T) on a cluster": 0.36, "HSE06-D3(BJ)": 0.35, "rev-vdW-DF2": 0.31, "RPBE": -0.23, "ωB97M-V on a cluster": 0.37}, "agreement": "The slab's 3 methods with dispersion agree on the sign, and span 0.10 eV, or 24% of r²SCAN+rVV10's value. RPBE, without dispersion, has the opposite sign to r²SCAN+rVV10.", "zero_point_term_to_add_eV": {"r²SCAN+rVV10": -0.02}}], "rate_constants": {"about": "log₁₀ of rates in s⁻¹ over one saddle at one site, by harmonic transition-state theory. Each takes its method's energies, and r²SCAN+rVV10's quantum vibrations of the atoms that the zero-point terms cover, with those under 50 cm⁻¹ raised to that. The spread is that of the methods with dispersion. It isn't the whole error, since tunnelling, other paths, anharmonic motion and the other atoms' entropy are left out. None is given where a barrier is too low for the theory, or from a molecule that the method binds by under 3kT. They haven't been checked against measurements, and aren't rates of growth or etching.", "tables": [{"of": "From the gas over the saddle. It's for a free site and an ideal gas at 1 Torr, and holds while adsorbed molecules mostly desorb again. None is given where they would mostly fill the site.", "rates": [{"celsius": 25, "log10_per_second": {"r²SCAN+rVV10": -3.1, "CCSD(T) on a cluster": -8.5, "HSE06-D3(BJ)": -8.5, "rev-vdW-DF2": -4.7, "RPBE": -17.6, "ωB97M-V on a cluster": -8.1}, "spread_in_decades": 5.4}, {"celsius": 250, "log10_per_second": {"r²SCAN+rVV10": -1.8, "CCSD(T) on a cluster": -4.9, "HSE06-D3(BJ)": -4.8, "rev-vdW-DF2": -2.7, "RPBE": -10.1, "ωB97M-V on a cluster": -4.7}, "spread_in_decades": 3.1}, {"celsius": 600, "log10_per_second": {"r²SCAN+rVV10": -0.9, "CCSD(T) on a cluster": -2.7, "HSE06-D3(BJ)": -2.7, "rev-vdW-DF2": -1.4, "RPBE": -5.9, "ωB97M-V on a cluster": -2.6}, "spread_in_decades": 1.8}]}, {"of": "From the path's start over the saddle. The molecule can desorb instead, so this doesn't rank gases by how readily they react.", "rates": [{"celsius": 25, "log10_per_second": {"r²SCAN+rVV10": 3.8, "CCSD(T) on a cluster": 0.4, "HSE06-D3(BJ)": 0.6, "rev-vdW-DF2": 4.2, "RPBE": null, "ωB97M-V on a cluster": 0.6}, "spread_in_decades": 3.8}, {"celsius": 250, "log10_per_second": {"r²SCAN+rVV10": 6.8, "CCSD(T) on a cluster": 4.8, "HSE06-D3(BJ)": 5.0, "rev-vdW-DF2": 7.0, "RPBE": null, "ωB97M-V on a cluster": 4.9}, "spread_in_decades": 2.2}, {"celsius": 600, "log10_per_second": {"r²SCAN+rVV10": 8.4, "CCSD(T) on a cluster": null, "HSE06-D3(BJ)": null, "rev-vdW-DF2": null, "RPBE": null, "ωB97M-V on a cluster": null}}]}, {"of": "Backwards from the path's end over the saddle. The molecule can desorb instead, so this doesn't rank gases by how readily they react.", "rates": [{"celsius": 25, "log10_per_second": {"r²SCAN+rVV10": 2.0, "CCSD(T) on a cluster": -2.2, "HSE06-D3(BJ)": -0.7, "rev-vdW-DF2": 1.9, "RPBE": null, "ωB97M-V on a cluster": -0.3}, "spread_in_decades": 4.2}, {"celsius": 250, "log10_per_second": {"r²SCAN+rVV10": 5.9, "CCSD(T) on a cluster": 3.5, "HSE06-D3(BJ)": 4.4, "rev-vdW-DF2": 5.9, "RPBE": null, "ωB97M-V on a cluster": 4.6}, "spread_in_decades": 2.4}, {"celsius": 600, "log10_per_second": {"r²SCAN+rVV10": 8.0, "CCSD(T) on a cluster": 6.6, "HSE06-D3(BJ)": 7.1, "rev-vdW-DF2": 8.0, "RPBE": null, "ωB97M-V on a cluster": 7.2}, "spread_in_decades": 1.4}]}]}, "states": {"about": "All of these are r²SCAN+rVV10's, unless a key names another method. An atom's number is its place in the cell, and a bonded neighbour is any atom within about 1.3 times the sum of the covalent radii, which at a saddle can be a mere contact. Energies count from the surface before the step, with any arriving gas far away. An imaginary wavenumber is from DFT's curvature along a direction that the optimiser's model gave, so its size is roughly a lower limit. A slab's gap and edges are those of the whole thin slab at its k-points, surface states and underside included, so they aren't the material's own. Where a molecule has no bound empty level, its LUMO is a state of its box. The dipole is the whole cell's, and is positive where its positive end is on top. Bader's charges are from VASP's smooth valence density, in basins that critic2 found, and in tests lay up to 0.23 e from those of our DFT code (about 6% of Si's, and 10% of H's). ", "in_order": [{"state": "the surface before the step", "is": "a minimum", "lengths_Å": {"Si72–O70": 1.61}, "bonded_neighbours_Å": {"O70": "Si79 1.60, Si72 1.61", "Si72": "F96 1.56, F93 1.57, F92 1.57, O70 1.61"}, "bader_charges_e": {"O70": -1.61, "Si72": 3.28}, "gap_eV": {"r²SCAN+rVV10": 6.46, "HSE06-D3(BJ)": 7.63}, "band_edges_from_the_vacuum_eV": {"r²SCAN+rVV10": {"highest_filled": -8.87, "lowest_empty": -2.41}, "HSE06-D3(BJ)": {"highest_filled": -9.85, "lowest_empty": -2.22}}, "dipole_e_Å": -0.9, "angles_deg": {"Si72–O70–Si79": 138}}, {"state": "the arriving gas", "is": "a molecule of ClF₃", "lengths_Å": {"F99–Cl98": 1.72}, "bonded_neighbours_Å": {"Cl98": "F100 1.61, F99 1.72, F101 1.72", "F99": "Cl98 1.72"}, "bader_charges_e": {"Cl98": 1.3, "F99": -0.47}, "homo_lumo_gap_eV": {"r²SCAN+rVV10": 3.45, "HSE06-D3(BJ)": 5.15}}, {"state": "the path's start", "is": "a minimum", "energy_eV": -0.29, "lengths_Å": {"Si72–F99": 3.01, "O70–Cl98": 2.98, "F99–Cl98": 1.74, "Si72–O70": 1.61}, "bonded_neighbours_Å": {"O70": "Si79 1.61, Si72 1.61", "Si72": "F93 1.56, F96 1.56, F92 1.57, O70 1.61", "Cl98": "F100 1.61, F101 1.71, F99 1.74", "F99": "Cl98 1.74"}, "bader_charges_e": {"O70": -1.61, "Si72": 3.28, "Cl98": 1.31, "F99": -0.49, "sum over the atoms from the gas": -0.01}, "gap_eV": {"r²SCAN+rVV10": 3.56, "HSE06-D3(BJ)": 5.28}, "dipole_e_Å": -0.87}, {"state": "the saddle", "is": "a saddle", "energy_eV": 0.13, "lengths_Å": {"Si72–F99": 1.68, "O70–Cl98": 2.03, "F99–Cl98": 2.3, "Si72–O70": 1.85}, "angles_deg": {"Cl98–F99–Si72": 100, "O70–Si72–F99": 82, "F99–Cl98–O70": 64, "Si72–O70–Cl98": 105}, "bonded_neighbours_Å": {"O70": "Si79 1.65, Si72 1.85, Cl98 2.03", "Si72": "F93 1.59, F96 1.59, F92 1.62, F99 1.68, O70 1.85", "Cl98": "F101 1.62, F100 1.66, O70 2.03", "F99": "Si72 1.68"}, "bader_charges_e": {"O70": -1.37, "Si72": 3.3, "Cl98": 1.28, "F99": -0.78}, "gap_eV": {"r²SCAN+rVV10": 2.72, "HSE06-D3(BJ)": 4.16}, "dipole_e_Å": -0.57}, {"state": "the path's end", "is": "a minimum", "energy_eV": -0.42, "lengths_Å": {"Si72–F99": 1.58, "O70–Cl98": 1.83, "F99–Cl98": 2.74, "Si72–O70": 3.26}, "bonded_neighbours_Å": {"O70": "Si79 1.64, Cl98 1.83", "Si72": "F93 1.56, F92 1.56, F96 1.56, F99 1.58", "Cl98": "F101 1.63, F100 1.71, O70 1.83", "F99": "Si72 1.58"}, "bader_charges_e": {"O70": -1.19, "Si72": 3.29, "Cl98": 1.23, "F99": -0.83}, "gap_eV": {"r²SCAN+rVV10": 3.11, "HSE06-D3(BJ)": 4.69}, "dipole_e_Å": -0.64}, {"state": "the surface after the step", "is": "a minimum", "lengths_Å": {"O70–Cl98": 1.8}, "bonded_neighbours_Å": {"O70": "Si79 1.64, Cl98 1.80", "Cl98": "F101 1.63, F100 1.71, O70 1.80"}, "bader_charges_e": {"O70": -1.18, "Cl98": 1.22}, "gap_eV": {"r²SCAN+rVV10": 2.96, "HSE06-D3(BJ)": 4.52}, "band_edges_from_the_vacuum_eV": {"r²SCAN+rVV10": {"highest_filled": -8.52, "lowest_empty": -5.55}, "HSE06-D3(BJ)": {"highest_filled": -9.49, "lowest_empty": -4.96}}, "dipole_e_Å": -0.62}, {"state": "the leaving gas", "is": "a molecule of SiF₄", "lengths_Å": {"Si72–F99": 1.56}, "bonded_neighbours_Å": {"Si72": "F96 1.56, F93 1.56, F92 1.56, F99 1.56", "F99": "Si72 1.56"}, "bader_charges_e": {"Si72": 3.3, "F99": -0.82}, "homo_lumo_gap_eV": {"r²SCAN+rVV10": 10.5, "HSE06-D3(BJ)": 11.51}}]}, "structures": {"about": "Positions in Å of the reacting groups and the atoms that hold them, with the vacuum along +z. The minima and saddles are r²SCAN+rVV10's. The slab is periodic in its plane, so two bonded atoms may be printed a cell apart.", "the path's start": "O70 9.91 6.51 15.42; Si72 8.83 7.70 15.58; Si79 11.47 6.39 15.04; F92 8.97 8.65 14.34; F93 9.09 8.55 16.86; F96 7.39 7.10 15.62; Cl98 9.40 4.49 17.54; F99 8.68 5.99 18.06; F100 8.48 3.75 18.63; F101 10.03 2.95 17.11", "the saddle": "O70 10.00 6.26 15.54; Si72 8.94 7.71 15.96; Si79 11.56 6.34 15.02; F92 9.57 8.32 14.59; F93 8.76 9.15 16.62; F96 7.54 7.12 15.49; Cl98 9.54 4.86 16.94; F99 9.03 7.03 17.49; F100 9.15 3.74 18.10; F101 10.04 3.71 15.92", "the path's end": "O70 9.87 6.19 15.25; Si72 8.17 8.62 16.61; Si79 11.47 6.32 14.93; F92 9.38 9.34 15.94; F93 7.30 9.63 17.41; F96 7.32 7.85 15.55; Cl98 9.43 5.11 16.66; F99 8.73 7.57 17.64; F100 9.03 4.01 17.91; F101 9.84 3.82 15.75"}, "notes_on_the_results": {"doubts": ["This is one patch of 1.5 nm² of one glass, whose sites differ from each other and from other patches'. It has strained small rings, and hollows about 5 Å deep. Its highest filled level lies at its back."]}, "run_times": ["search for the lowest product with the learned potential PET-MAD and D3(BJ), 2 runs (97 to 101 atoms): 598 to 618 s each on 16 vCPUs (AMD EPYC).", "relaxations with the learned potential PET-MAD and D3(BJ) (97 atoms): 411 s on 8 vCPUs (AMD EPYC).", "search for the step's paths with the learned potential PET-MAD and D3(BJ) (101 atoms): 3,735 s on 16 vCPUs (AMD EPYC).", "starts for a second search with the learned potential PET-MAD and D3(BJ) (101 atoms): 522 s on 8 vCPUs (AMD EPYC).", "searches for saddles and their ends with a learned potential, and not DFT (101 atoms): 111 s on one shared H100.", "single points on a second search's paths with the learned potential PET-MAD and D3(BJ) (101 atoms): 197 s on 4 vCPUs (AMD EPYC).", "first guesses at the step's saddles with the learned potential PET-MAD and D3(BJ) (101 atoms): 283 s on 16 vCPUs (Intel Xeon).", "relaxations with a learned potential, and not DFT (96 atoms): 41 s on one shared H100.", "checks of the proposed structures with the learned potential PET-MAD and D3(BJ) (101 atoms): 34 s on 8 vCPUs (Intel Xeon).", "single points of a molecule or a capped cluster in HSE06-D3(BJ), ωB97M-V, r²SCAN+rVV10, in a triple-zeta basis, in PySCF, 7 runs (4 to 13 atoms): 24 to 146 s each on 8 vCPUs (AMD EPYC, Intel Xeon).", "CCSD(T) of a molecule or a capped cluster in a triple-zeta basis, with MP2 in a quadruple-zeta one, in PySCF, 4 runs (4 to 9 atoms): 34 to 106 s each on 8 vCPUs (AMD EPYC, Intel Xeon).", "CCSD(T) of a molecule or a capped cluster in a triple-zeta basis, with MP2 in a quadruple-zeta one, in PySCF, 3 runs (13 atoms): 876 to 1,585 s each on 16 vCPUs (AMD EPYC, Intel Xeon)."]}